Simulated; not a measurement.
{"formula": "V6CrSi", "space_group": "Pm-3", "property": "magnetic moments under pressure", "method": {"name": "r²SCAN, from cells of slightly less and more volume with the shape and atoms relaxed, at 0 K", "program": "dft", "known_error": "In our tests of r²SCAN on three strongly magnetic metals, the net moment's fall with pressure was within 12% of the measured one in two of them, but three times too small in YFe₂, and in 29 crystals whose d ln m/d ln V was 1 or more, another meta-GGA found no magnetic order in half, and typically differed by a factor of two in the rest."}, "notes": ["The remaining notes are on the crystal's structure and ground state.", "r²SCAN puts the magnetic metals Cr, Fe and Co too low in energy beside many of their compounds, so one that has been made can seem unstable, most of all where that element is among its competing phases.", "r²SCAN can give a metal moments that are too large, or that the real one lacks, and can choose the wrong order."], "structure": {"cell": {"a": 4.692}, "sites": [["V", "6f", 0.2471, 0, 0.5], ["Cr", "1a", 0, 0, 0], ["Si", "1b", 0.5, 0.5, 0.5]], "relaxed_in": "r²SCAN", "starting_structure": "a calculated one from the Alexandria database"}, "values": {"log_moment_slope_with_log_volume": 4.85, "hydrostatic_bulk_modulus_GPa": 186}, "ground_state": {"method": "r²SCAN", "program": "dft", "energy_above_hull_meV_per_atom": 24, "magnetic_order": "ferrimagnetic"}, "notes_on_the_results": {"notes": ["With 2% less and more volume (steps of 0.02 in ln V), and the shape and atoms relaxed, in the same magnetic order, the pressure changes by +3.88 and −3.56 GPa, which is a bulk modulus of 186 GPa.", "The integral of the spin density's size, which is 0.46 μB per atom, changes by −9.82% when squeezed and by +9.59% when stretched, so d ln m/d ln V is 4.85. The net moment changes by +0.033 and −0.040 μB per formula unit."]}, "run_times": {"this_property": ["r²SCAN relaxation in a fixed cell, 3 runs (8 atoms, 864 k-points, spin-polarised): from 9 s (1 step) to 13 s (3 steps) on 16 vCPUs (AMD EPYC), summing to 33 s."]}}